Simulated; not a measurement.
{"formula": "Pt7Cu", "space_group": "Fm-3m", "property": "Bader charges", "method": {"name": "r²SCAN, with Bader's analysis of the density", "program": "our DFT code", "known_error": "In our tests on over 100 crystals, our DFT code's and VASP's mean charges of an element differed by 0.01 e in the median, and by about 0.3 e at most, in perchlorates, where our DFT code's match a calculation with all the electrons."}, "notes": ["Sites are numbered by element in the order of the structure's list, and are given only where an element's atoms differ by 0.05 e or more.", "A Bader charge is not an oxidation state: in a salt it's usually smaller, and in an alloy it also counts how the atoms share the space.", "Our own script averages the atoms' charges, and gives any maximum of the density on a bond between two like atoms of a non-metal or metalloid to those atoms.", "Electrons between the atoms, as in an electride, count as an atom's unless the density has a maximum there.", "The values leave out spin–orbit coupling."], "values": {"mean_charges_e": {"Pt": -0.07, "Cu": 0.5}, "charges_of_unlike_sites_e": {"Pt1": 0.0, "Pt2": -0.08}, "mean_basin_volumes_Å3": {"Pt": 15.5, "Cu": 10.1}}, "structure": {"cell": {"a": 7.806}, "sites": [["Pt", "4a", 0, 0, 0], ["Pt", "24d", 0, 0.25, 0.25], ["Cu", "4b", 0.5, 0.5, 0.5]], "relaxed_in": "r²SCAN", "starting_structure": "a measured one from the Crystallography Open Database"}, "ground_state": {"method": "r²SCAN", "program": "our DFT code", "energy_above_hull_meV_per_atom": 0, "magnetic_order": "none"}, "run_times": {"this_property": ["Our DFT code, r²SCAN single point with Bader charges (8 atoms, 9×9×9 k-mesh): 8 s on 4 vCPUs (AMD EPYC)."]}}